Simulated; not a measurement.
{"material": "Im-3m Cr(111) on R-3c Al₂O₃(0001)", "family": "metals on semiconductors and insulators", "design": {"substrate": "Al2O3", "film": "Cr", "fit": 1}, "method": "One abrupt interface between two stoichiometric slabs in vacuum, at 0 K, with the film strained to the substrate. Indices are on the axes of each space group's standard setting. Each crystal was relaxed beforehand in r²SCAN+rVV10 in VASP. The learned potential PET-MAD ranked its faces and endings, and with D3 chose the arrangement, and but for magnetic metals and some other magnets set the film's thinning and inner displacements and each slab's far face, which DFT holds as they are. r²SCAN+rVV10 in our DFT code (PAW, 480 eV, dipole correction) relaxed up to 6 Å on each side of the interface, and the same atoms of each slab alone, for up to three pairs of endings. The values are those of the pair with the highest work of separation less the cost of its two cuts, which is the potential's less what the bare slabs gain in DFT. Band edges are those of the unstrained bulk crystals in HSE06, plus any spin–orbit shift from r²SCAN in VASP, lined up by the atoms' potentials in each slab's middle, and followed to the interface along any field there.", "check_against_measurements": {"summary": "The barriers were compared with published measurements on 249 pairs, whatever face was measured and with a pair's two barriers related by its measured gap, and were 0.45 eV off for electrons and 0.53 for holes (root mean square), with the largest misses on wide gaps. Their differences between two substrates under one metal beat predicting none, though for electrons only narrowly without the gaps of over 5 eV, but those between two metals on one substrate didn't: they were 0.44 eV off against 0.38, though 70% of those measured at 0.2 eV or more had the right sign. The works were compared with those of 62 pairs, mostly from liquid drops on ceramics or glass and then raised by 28% (the median by which the solid metals' calculated surface energies exceed their liquids' measured surface tensions), and were 0.76 J/m² too high on average, most of all on nitrides, SiC and diamond, and their differences were worse than predicting none (1.04 against 0.54 J/m²). The dipole is unchecked. Where two metals' barriers were calculated to differ by 0.65 eV or more, the measured difference was typically a third of that, so a ranking of metals is the calculation's, and may not hold in real contacts. The 25 electron barriers that were calculated at 0.6 eV or less, with 1.5 eV or more for holes, were 0.5 eV too low on average. About a fifth of the library was added after this comparison: most of its magnets, ordered alloys and semimetals, every crystal of over 24 atoms, and those with Pr, Nd or a noble gas. Eleven electron barriers with those metals, seven of them Cr's, were then 0.77 eV off, or 0.43 without Cr on BN, which was 2.2 eV too low. Three more were stopped unfinished.", "properties": {"electron barrier": {"bar": "missed, with an error in a change of substrate of 0.63 eV, against a bar of 0.40 and 1.31 for predicting no change", "least_change_taken_as_resolved": "0.65 eV"}, "hole barrier": {"bar": "missed, with an error in a change of substrate of 0.80 eV, against a bar of 0.40 and 1.71 for predicting no change", "least_change_taken_as_resolved": "0.8 eV"}}, "failed": {"a barrier's change between two metals on one substrate": "an error of 0.44 eV, against a bar of 0.40 and 0.38 for predicting no change", "work of separation": "an error in a change of 1.04 J/m², against a bar of 0.45 and 0.54 for predicting no change"}}, "known_limit": "Against measurements of liquid metals on crystals with a gap, this method's works of separation did worse than predicting no change. They are those of ideal, clean faces, and can be many times the measured ones, above all on diamond, SiC and nitrides. Our DFT code often warns that a k-mesh, which is shifted off Γ, lacks the crystal's symmetry. For 107 bulk crystals with that warning, the HSE06 gaps were within 0.1 eV of VASP's. Its effect on the slabs is untested.", "warnings": ["r²SCAN makes chromium's moments several times too large, and its real order is a spin-density wave, so these values needn't be real chromium's.", "Chromium's calculated lattice constant is 2.3% over the measured one, so the strains aren't real chromium's.", "Nothing tests how far the two crystals would react in time, or whether this interface could be grown. Other faces, endings or oxygen contents can give very different values."], "caution": "Some of these results are doubtful; see the notes after them.", "substrate": {"formula": "Al2O3", "space_group": "R-3c", "lattice_lengths_A": [4.749, 4.749, 12.952], "face": "(0001)", "cells_in_the_ending": 1, "outer_planes_before_relaxing": "Al, O₃ at 0.8 Å, Al at 1.7 Å, Al at 2.2 Å", "on_the_relaxed_bare_face": "each element's outermost atom lies at a depth of 0.0 Å for Al and 0.2 Å for O", "hse06_gap_eV": 8.2, "r2scan_rvv10_gap_without_spin_orbit_coupling_eV": 7.18, "spin_orbit_coupling_included": false, "bare_ionisation_energy_eV": 7.6, "bare_electron_affinity_eV": -0.59}, "film": {"formula": "Cr", "space_group": "Im-3m", "lattice_lengths_A": [2.951, 2.951, 2.951], "face": "(111)", "cells_in_the_ending": 1, "outer_planes_before_relaxing": "Cr, Cr at 0.9 Å, Cr at 1.7 Å, Cr at 2.6 Å", "space_group_note": "The group is that without the spins. The cell was relaxed in a magnetic order of lower symmetry.", "note": "The lattice lengths are the unstrained crystal's, and the bare levels the strained film's.", "bare_work_function_eV": 3.71}, "fit": "4 cells of Cr(111) on 3 of Al₂O₃(0001), with [1-10] along [10-10], in 58.6 Å² and 176 atoms; the film is strained by −1.4% and −1.4% in the plane and +1.6% along its normal", "values": {"electron_barrier_eV": 3.11, "hole_barrier_eV": 5.08, "work_of_separation_J_per_m2": 1.89, "shortest_distance_across_A": 2.14, "interface_dipole_eV": 1.2}, "standard_errors": {}, "definitions": {"electron_barrier_eV": "The substrate's conduction edge less the Fermi level.", "hole_barrier_eV": "The Fermi level less the substrate's valence edge.", "work_of_separation_J_per_m2": "The energy to part the interface into two relaxed slabs, with the film still strained.", "shortest_distance_across_A": "The shortest distance between an atom of the substrate and one of the film.", "interface_dipole_eV": "How far joining raises the film's levels against the substrate's, from where a common vacuum level puts them."}, "search": ["the learned potential PET-MAD, with D3's dispersion, relaxed 32 placings, and has a work of separation of 2.14 J/m² for this one", "Al₂O₃ ends, before relaxing and in one cell of its face, in Al, O₃ at 0.8 Å, Al at 1.7 Å, Al at 2.2 Å", "Cr ends, before relaxing and in one cell of its face, in Cr, Cr at 0.9 Å, Cr at 1.7 Å, Cr at 2.6 Å", "the potential has no spin, and was given V in place of Cr", "in the search, magnetic Cr kept its bulk's structure throughout"], "other_endings": [], "bonding": "shortest distance across 2.14 Å (Cr–O, the film's atom first); contacts within 1.17 times their covalent radii and 0.7 Å of both atoms' shortest: Cr–O 5.1 per nm² at 2.14 Å, Cr–Al 15.4 per nm² at 2.58–2.75 Å", "magnetism": ["bulk Cr is antiferromagnetic, with 2.7 µB on Cr, which came lowest from 3 collinear starts in VASP's r²SCAN before it was relaxed, by 293 meV for each magnetic atom; longer and non-collinear orders weren't tried, and the real crystal's may differ", "in our DFT code's spheres, which differ from VASP's, its magnetic atoms nearest the interface have 2.7 to 3.2 µB on Cr, against 3.2 µB on Cr at the bare face; inside the slab they have 2.4 µB on Cr", "Cr's cells are counted as magnetic ones, and its slab's moments needn't cancel", "with spins started as in the bulk, the joined cell has −1.4 µB, and its parts −1.3"], "moments_of_the_structures_atoms_bohr_magnetons": [0.0, 0.0, 0.0, 0.0, -0.0, 0.0, -0.0, 0.0, 0.0, 0.0, -0.0, 0.0, 0.0, 0.0, 0.0, 0.0, -0.0, -0.0, -0.0, -0.0, -0.0, -0.0, -0.0, -0.0, 0.0, -0.0, -0.0, -0.0, -0.0, -0.0, 0.0, -0.0, -0.0, -0.0, 0.0, 0.0, 0.01, -0.01, -0.01, -0.0, -0.0, 0.0, 0.0, 0.0, -0.0, 0.0, 0.0, -0.0, 0.0, -0.0, -0.0, -0.0, -0.0, -0.0, 0.0, -0.0, -0.0, -0.0, -0.0, -0.0, -0.0, -0.0, -0.0, -0.0, -0.0, -0.0, -0.0, -0.0, -0.0, -0.0, -0.0, -0.0, -0.0, -0.0, 0.0, 0.0, -0.01, 0.01, -0.01, -0.01, -0.0, 0.0, 0.0, 0.0, -0.0, 0.0, -0.0, 0.0, -0.0, 0.0, -0.0, -0.0, -0.0, -0.0, 0.0, -0.0, -0.0, -0.0, -0.0, -0.0, -0.0, -0.0, -0.0, -0.0, -0.0, -0.0, -0.0, -0.0, -0.0, -0.0, 0.0, -0.0, -0.0, -0.0, 0.0, 0.0, -0.01, -0.01, 0.01, -0.0, -3.17, 2.99, -2.42, 2.56, -2.41, 2.44, -2.39, 2.38, -2.4, 2.31, -2.55, 2.22, -2.89, 3.15, -3.17, 2.99, -2.42, 2.56, -2.4, 2.44, -2.36, 2.37, -2.41, 2.2, -2.53, 2.23, -2.58, 2.71, -3.17, 2.99, -2.43, 2.56, -2.4, 2.44, -2.39, 2.37, -2.41, 2.32, -2.53, 2.23, -2.91, 2.71, -3.17, 2.99, -2.43, 2.56, -2.4, 2.44, -2.38, 2.37, -2.45, 2.31, -2.52, 2.21, -2.88, 2.7], "structure": {"cell_A": [[0.0, 8.226, 0.0], [-7.124, -4.113, 0.0], [0.0, 0.0, 43.2]], "symbols": "Al O O O Al Al O O O Al Al O O O Al Al O O O Al Al O O O Al Al O O O Al Al O O O Al Al O O O Al Al O O O Al Al O O O Al Al O O O Al Al O O O Al Al O O O Al Al O O O Al Al O O O Al Al O O O Al Al O O O Al Al O O O Al Al O O O Al Al O O O Al Al O O O Al Al O O O Al Al O O O Al Al O O O Al Cr Cr Cr Cr Cr Cr Cr Cr Cr Cr Cr Cr Cr Cr Cr Cr Cr Cr Cr Cr Cr Cr Cr Cr Cr Cr Cr Cr Cr Cr Cr Cr Cr Cr Cr Cr Cr Cr Cr Cr Cr Cr Cr Cr Cr Cr Cr Cr Cr Cr Cr Cr Cr Cr Cr Cr", "substrate_atoms": 120, "positions_from_the_learned_potential_A": [[-4.75, 2.74, 7.25], [-3.95, 1.27, 7.45], [-3.87, 4.17, 7.45], [-1.68, 2.78, 7.45], [-2.37, 1.37, 8.33], [-7.12, 4.11, 8.59], [-3.11, 0.09, 9.59], [-0.9, 1.37, 9.59], [-3.11, 2.65, 9.59], [-4.75, 2.74, 10.47], [-2.37, 1.37, 10.92], [-4.02, 4.0, 11.77], [-6.2, 2.74, 11.77], [-4.02, 1.48, 11.77], [-2.37, 4.11, 12.61], [-4.75, 2.74, 13.09], [-3.1, 2.85, 13.93], [-5.67, 4.11, 13.93], [-0.73, 1.26, 13.93], [-2.37, 1.37, 14.77], [-4.75, 0.0, 15.25], [-1.65, 2.63, 16.09], [-3.83, 1.37, 16.09], [-1.65, 0.11, 16.09], [-4.75, 2.74, 16.93], [-2.37, 1.37, 17.41], [-5.48, 1.48, 18.25], [-3.29, 2.74, 18.25], [-5.48, 4.0, 18.25], [-2.34, 4.12, 19.09], [-4.75, 2.74, 19.4], [-4.05, 1.4, 20.48], [-3.93, 4.03, 20.48], [-1.64, 2.83, 20.46], [-2.33, 1.38, 21.47], [-4.77, -0.01, 21.72], [-3.14, 0.07, 22.42], [-0.84, 1.32, 22.7], [-3.13, 2.7, 22.58], [-4.75, 2.74, 21.85], [-7.12, -1.37, 7.25], [-6.32, -2.84, 7.45], [-6.25, 0.06, 7.45], [-4.05, -1.33, 7.45], [-4.75, 5.48, 8.33], [-2.37, 4.11, 8.59], [-5.49, 4.2, 9.59], [-3.27, 5.48, 9.59], [-5.49, -1.46, 9.59], [-7.12, -1.37, 10.47], [-4.75, -2.74, 10.92], [-6.4, -0.11, 11.77], [-1.45, 2.74, 11.77], [-6.4, -2.63, 11.77], [-4.75, -0.0, 12.61], [-7.12, -1.37, 13.09], [-5.48, -1.26, 13.93], [-0.92, 4.11, 13.93], [-3.1, 5.37, 13.93], [-4.75, 5.48, 14.77], [-7.12, 4.11, 15.25], [-4.02, -1.48, 16.09], [-6.2, -2.74, 16.09], [-4.02, 4.22, 16.09], [-0.0, 2.74, 16.93], [-4.75, 5.48, 17.41], [-0.73, 1.48, 18.25], [-5.67, -1.37, 18.25], [-0.73, 4.0, 18.25], [-4.76, -0.03, 19.09], [-0.0, 2.74, 19.6], [-6.38, -2.84, 20.45], [-6.23, 0.01, 20.45], [-4.06, -1.25, 20.39], [-4.77, -2.71, 21.47], [-0.0, 0.02, 21.72], [-5.52, 4.16, 22.58], [-3.24, 5.48, 22.42], [-5.46, -1.39, 22.7], [-7.12, -1.37, 23.5], [-2.37, -1.37, 7.25], [-1.57, 5.38, 7.45], [-1.5, 0.06, 7.45], [-6.43, 2.78, 7.45], [-7.12, 1.37, 8.33], [-4.75, -0.0, 8.59], [-0.74, 4.2, 9.59], [-5.65, 1.37, 9.59], [-0.74, 6.76, 9.59], [-2.37, 6.85, 10.47], [-0.0, 5.48, 10.92], [-1.65, -0.11, 11.77], [-3.83, -1.37, 11.77], [-1.65, 5.6, 11.77], [-0.0, 8.23, 12.61], [-2.37, 6.85, 13.09], [-0.73, 6.97, 13.93], [-3.29, -0.0, 13.93], [-5.48, 1.26, 13.93], [-0.0, 5.48, 14.77], [-2.37, 4.11, 15.25], [-6.4, 2.63, 16.09], [-1.45, 5.48, 16.09], [-6.4, 0.11, 16.09], [-2.37, 6.85, 16.93], [-7.12, 1.37, 17.41], [-3.1, 5.6, 18.25], [-0.92, 6.85, 18.25], [-3.1, -0.11, 18.25], [-0.02, 0.02, 19.09], [-2.37, -1.37, 19.6], [-1.63, 5.33, 20.39], [-1.43, 0.03, 20.39], [-6.27, 2.81, 20.48], [-0.02, 5.44, 21.47], [-2.35, 4.1, 21.72], [-0.81, 4.19, 22.7], [-5.59, 1.36, 22.58], [-0.75, 6.8, 22.42], [-2.38, -1.37, 23.07], [-2.37, 2.75, 35.95], [-4.75, 2.75, 35.08], [-3.56, 4.8, 34.22], [-2.37, 2.75, 33.35], [-4.75, 2.75, 32.49], [-3.56, 4.8, 31.62], [-2.37, 2.75, 30.75], [-4.75, 2.75, 29.89], [-3.56, 4.8, 29.02], [-2.37, 2.75, 28.16], [-4.75, 2.75, 27.29], [-3.56, 4.8, 26.43], [-2.37, 2.75, 25.56], [-4.75, 2.75, 24.7], [-2.37, -1.37, 35.95], [-4.75, -1.37, 35.08], [-3.56, 0.69, 34.22], [-2.37, -1.37, 33.35], [-4.75, -1.37, 32.49], [-3.56, 0.69, 31.62], [-2.37, -1.37, 30.75], [-4.75, -1.37, 29.89], [-3.56, 0.69, 29.02], [-2.37, -1.37, 28.16], [-4.75, -1.37, 27.29], [-3.56, 0.69, 26.43], [-2.37, -1.37, 25.56], [-4.75, -1.37, 24.7], [-5.93, 0.69, 35.95], [-1.18, 4.8, 35.08], [-7.12, 2.75, 34.22], [-5.93, 0.69, 33.35], [-1.18, 4.8, 32.49], [-7.12, 2.75, 31.62], [-5.93, 0.69, 30.75], [-1.18, 4.8, 29.89], [-7.12, 2.75, 29.02], [-5.93, 0.69, 28.16], [-1.18, 4.8, 27.29], [-7.12, 2.75, 26.43], [-5.93, 0.69, 25.56], [-1.18, 4.8, 24.7], [-5.93, -3.42, 35.95], [-1.18, 0.69, 35.08], [-7.12, -1.37, 34.22], [-5.93, -3.42, 33.35], [-1.18, 0.69, 32.49], [-7.12, -1.37, 31.62], [-5.93, -3.42, 30.75], [-1.18, 0.69, 29.89], [-7.12, -1.37, 29.02], [-5.93, -3.42, 28.16], [-1.18, 0.69, 27.29], [-7.12, -1.37, 26.43], [-5.93, -3.42, 25.56], [-1.18, 0.69, 24.7]], "relaxed_positions_A": [[-4.75, 2.74, 7.25], [-3.95, 1.27, 7.45], [-3.87, 4.17, 7.45], [-1.68, 2.78, 7.45], [-2.37, 1.37, 8.33], [-7.12, 4.11, 8.59], [-3.11, 0.09, 9.59], [-0.9, 1.37, 9.59], [-3.11, 2.65, 9.59], [-4.75, 2.74, 10.47], [-2.37, 1.37, 10.92], [-4.02, 4.0, 11.77], [-6.2, 2.74, 11.77], [-4.02, 1.48, 11.77], [-2.37, 4.11, 12.61], [-4.75, 2.74, 13.09], [-3.1, 2.85, 13.93], [-5.67, 4.11, 13.93], [-0.73, 1.26, 13.93], [-2.37, 1.37, 14.77], [-4.75, 0.0, 15.25], [-1.65, 2.63, 16.09], [-3.83, 1.37, 16.09], [-1.65, 0.11, 16.09], [-4.75, 2.74, 16.93], [-2.37, 1.37, 17.41], [-5.48, 1.48, 18.25], [-3.29, 2.74, 18.25], [-5.48, 4.0, 18.25], [-2.35, 4.12, 19.11], [-4.75, 2.74, 19.39], [-4.04, 1.38, 20.46], [-3.93, 4.04, 20.46], [-1.65, 2.83, 20.44], [-2.33, 1.38, 21.49], [-4.76, -0.02, 21.75], [-3.14, 0.07, 22.46], [-0.84, 1.33, 22.69], [-3.15, 2.71, 22.55], [-4.75, 2.74, 21.81], [-7.12, -1.37, 7.25], [-6.32, -2.84, 7.45], [-6.25, 0.06, 7.45], [-4.05, -1.33, 7.45], [-4.75, 5.48, 8.33], [-2.37, 4.11, 8.59], [-5.49, 4.2, 9.59], [-3.27, 5.48, 9.59], [-5.49, -1.46, 9.59], [-7.12, -1.37, 10.47], [-4.75, -2.74, 10.92], [-6.4, -0.11, 11.77], [-1.45, 2.74, 11.77], [-6.4, -2.63, 11.77], [-4.75, 0.0, 12.61], [-7.12, -1.37, 13.09], [-5.48, -1.26, 13.93], [-0.92, 4.11, 13.93], [-3.1, 5.37, 13.93], [-4.75, 5.48, 14.77], [-7.12, 4.11, 15.25], [-4.02, -1.48, 16.09], [-6.2, -2.74, 16.09], [-4.02, 4.22, 16.09], [0.0, 2.74, 16.93], [-4.75, 5.48, 17.41], [-0.73, 1.48, 18.25], [-5.67, -1.37, 18.25], [-0.73, 4.0, 18.25], [-4.76, -0.03, 19.11], [0.0, 2.74, 19.61], [-6.37, -2.85, 20.44], [-6.22, 0.01, 20.44], [-4.06, -1.26, 20.4], [-4.77, -2.71, 21.48], [-0.01, 0.03, 21.75], [-5.51, 4.14, 22.55], [-3.23, 5.48, 22.47], [-5.48, -1.4, 22.69], [-7.12, -1.37, 23.53], [-2.37, -1.37, 7.25], [-1.57, 5.38, 7.45], [-1.5, 0.06, 7.45], [-6.43, 2.78, 7.45], [-7.12, 1.37, 8.33], [-4.75, -0.0, 8.59], [-0.74, 4.2, 9.59], [-5.65, 1.37, 9.59], [-0.74, 6.76, 9.59], [-2.37, 6.85, 10.47], [-0.0, 5.48, 10.92], [-1.65, -0.11, 11.77], [-3.83, -1.37, 11.77], [-1.65, 5.6, 11.77], [0.0, 8.23, 12.61], [-2.37, 6.85, 13.09], [-0.73, 6.97, 13.93], [-3.29, 0.0, 13.93], [-5.48, 1.26, 13.93], [0.0, 5.48, 14.77], [-2.37, 4.11, 15.25], [-6.4, 2.63, 16.09], [-1.45, 5.48, 16.09], [-6.4, 0.11, 16.09], [-2.37, 6.85, 16.93], [-7.12, 1.37, 17.41], [-3.1, 5.6, 18.25], [-0.92, 6.85, 18.25], [-3.1, -0.11, 18.25], [-0.02, 0.02, 19.11], [-2.37, -1.37, 19.61], [-1.62, 5.34, 20.39], [-1.43, 0.03, 20.4], [-6.28, 2.81, 20.46], [-0.02, 5.44, 21.49], [-2.35, 4.11, 21.74], [-0.8, 4.17, 22.69], [-5.58, 1.38, 22.56], [-0.75, 6.8, 22.46], [-2.37, -1.37, 23.14], [-2.38, 2.74, 35.87], [-4.75, 2.74, 35.0], [-3.56, 4.8, 34.14], [-2.38, 2.74, 33.27], [-4.75, 2.74, 32.41], [-3.56, 4.8, 31.54], [-2.38, 2.74, 30.68], [-4.75, 2.74, 29.83], [-3.56, 4.8, 28.97], [-2.37, 2.74, 28.11], [-4.75, 2.74, 27.24], [-3.55, 4.81, 26.4], [-2.36, 2.76, 25.61], [-4.75, 2.75, 24.54], [-2.38, -1.37, 35.87], [-4.75, -1.37, 35.0], [-3.56, 0.69, 34.14], [-2.38, -1.37, 33.27], [-4.75, -1.37, 32.41], [-3.56, 0.69, 31.54], [-2.38, -1.37, 30.68], [-4.75, -1.37, 29.84], [-3.57, 0.69, 28.97], [-2.37, -1.37, 28.17], [-4.75, -1.37, 27.28], [-3.56, 0.68, 26.39], [-2.37, -1.37, 25.72], [-4.65, -1.47, 24.66], [-5.94, 0.69, 35.87], [-1.19, 4.8, 35.0], [-7.12, 2.74, 34.14], [-5.94, 0.69, 33.27], [-1.19, 4.8, 32.41], [-7.12, 2.74, 31.54], [-5.94, 0.69, 30.68], [-1.18, 4.8, 29.84], [-7.12, 2.75, 28.97], [-5.94, 0.68, 28.11], [-1.18, 4.81, 27.28], [-7.13, 2.75, 26.39], [-5.93, 0.67, 25.59], [-1.19, 4.91, 24.66], [-5.94, -3.43, 35.87], [-1.19, 0.69, 35.0], [-7.12, -1.37, 34.14], [-5.94, -3.43, 33.27], [-1.19, 0.69, 32.41], [-7.12, -1.37, 31.54], [-5.94, -3.43, 30.68], [-1.18, 0.69, 29.84], [-7.12, -1.37, 28.96], [-5.94, -3.42, 28.11], [-1.19, 0.69, 27.28], [-7.12, -1.37, 26.28], [-5.96, -3.42, 25.62], [-1.3, 0.65, 24.67]], "largest_force_eV_per_A": 0.216}, "notes_on_the_results": {"warnings": ["The joined cell has rearranged, moving an atom of Al in Al₂O₃ by 1.6 Å, and another search could end elsewhere."]}, "run_times": ["structure search with the learned potential PET-MAD and D3 (176 atoms): 615 s on 16 vCPUs (AMD EPYC).", "r²SCAN+rVV10 potentials and edges of a bulk crystal in our DFT code (10 atoms): 8 s on 16 vCPUs (AMD EPYC).", "HSE06 band edges of a bulk crystal in our DFT code (10 atoms): 20 s on 16 vCPUs (Intel Xeon).", "r²SCAN+rVV10 relaxation of a slab in our DFT code, 3 runs (56 to 176 atoms): 208 to 4,225 s each on 16 vCPUs (AMD EPYC, Intel Xeon).", "r²SCAN+rVV10 single point of a slab in our DFT code (176 atoms): 311 s on 60 vCPUs (AMD EPYC).", "r²SCAN+rVV10 relaxation of a slab in our DFT code (120 atoms): 58 s on 16 vCPUs (AMD EPYC).", "r²SCAN+rVV10 single point of a slab in our DFT code, 2 runs (56 to 120 atoms): 65 to 239 s each on 16 vCPUs (AMD EPYC)."]}